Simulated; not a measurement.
{"formula": "Y2ZrZn", "space_group": "P4/mmm", "property": "plasma frequency and Fermi velocity", "method": {"name": "r²SCAN", "program": "The DFT code and BoltzTraP2 26.3.1", "known_error": "In our tests on 28 metals, its plasma frequencies missed the measured ones by 13% in the median and were mostly too high, most of all in the magnets Fe and FeSn, at 1.7 and 2.6 times the measured."}, "notes": ["BoltzTraP2 interpolated the bands from 660 irreducible k-points. The sums over the Fermi surface are at 300 K, without spin–orbit coupling. The plasma frequency is Drude's, unscreened. All electrons are taken to have one mean free path λ, which isn't calculated. Correlations that make electrons heavier are left out.", "These are the figures of the magnetic order that is given, and can change much with that order.", "The remaining notes are on the crystal's structure and ground state.", "r²SCAN can give a metal moments that are too large, or that the real one lacks, and can choose the wrong order."], "structure": {"cell": {"a": 3.463, "c": 8.43}, "sites": [["Y", "2g", 0, 0, 0.2765], ["Zr", "1c", 0.5, 0.5, 0], ["Zn", "1d", 0.5, 0.5, 0.5]], "relaxed_in": "r²SCAN", "starting_structure": "a calculated one from the Alexandria database"}, "values": {"plasma_frequency_eV": 2.37, "rms_fermi_velocity_1e5_m_per_s": 2.82, "resistivity_times_mean_free_path_1e-16_ohm_m2": 26.6, "lowest_plasma_frequency_eV": 1.94, "highest_plasma_frequency_eV": 2.55, "resistivity_times_mean_free_path_along_best_axis_1e-16_ohm_m2": 22.8, "resistivity_times_mean_free_path_along_worst_axis_1e-16_ohm_m2": 39.8}, "ground_state": {"method": "r²SCAN", "program": "dft", "energy_above_hull_meV_per_atom": 88, "magnetic_order": "antiferromagnetic"}, "notes_on_the_results": {"notes": ["The plasma frequency is 2.55 eV in the ab plane and 1.94 along c, with a root mean square of 2.37. On their own k-mesh, these sums have 0.68 states per eV and atom at the Fermi level.", "The resistivity times λ is 22.8 × 10⁻¹⁶ Ω m² in the ab plane and 39.8 along c, with a harmonic mean of 26.6."]}, "run_times": {"this_property": ["r²SCAN single point with band energies, 7 runs (8 atoms, 1,176 k-points, spin-polarised): from 22 s (bands at 50 k-points) to 40 s (bands at 320 k-points) on 16 vCPUs (AMD EPYC), summing to 3.5 min.", "BoltzTraP2, band interpolation and Boltzmann transport, 4 runs (8 atoms): from 5 s (16 bands, 50 irreducible k-points) to 11 s (18 bands, 660 irreducible k-points) on 4 vCPUs (AMD EPYC), summing to 28 s.", "Together these used 58 vCPU-minutes."]}}